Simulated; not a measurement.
{"material": "amorphous Ta₆₄Ge₃₆ oxide", "family": "optical oxide films and glasses", "design": {"base": "Ta", "second": "Ge", "second_percent": 36, "third": null, "third_percent": 0, "fourth": null, "fourth_percent": 0}, "nominal_atomic_percent": {"Ge": 10.84, "O": 69.88, "Ta": 19.28}, "method": "One cell of this glass, which learned potentials quenched from the melt and DFT then relaxed. One cell's values scatter about the glass's. Springs kept the hot anions from pairing. So fast a quench leaves more disorder than a real glass has, and the composition may really crystallise or unmix. VASP then calculated the cells in r²SCAN+rVV10 at one k-point, without spin. A cell counts as relaxed if no force is over 0.15 eV/Å. A learned potential proposes how the ions follow a strain or a field, and directions in which it slides are pinned. That can leave one cell's modulus a fifth too high. The moduli are Voigt's averages, an upper bound. Neighbours are counted within 1.32 times the cation's usual distance to its three nearest anions, and their means are over the cations. The mean bond length averages each kind of bond's median. The formation energy is from the elements' crystals and molecules, whose runs had their own cutoff and k-meshes, with no correction. The electrons' responses are plain r²SCAN's. The spectrum is of independent electrons on a finer mesh, with the empty bands raised by HSE06's shift. Tauc's line is fitted where α is 30,000 to 200,000 per cm, and no gap is given where it ends well below the cells' lowest transitions. The index is at 633 nm, from ε∞ in a finite field, with that spectrum's dispersion.", "check_against_measurements": {"summary": "Against measurements on dense films and bulk glasses of oxides and oxynitrides, this method's mean error, and its root-mean-square error in a change, were: density 1% low and 5% (45 cases); Young's modulus 18% low and 21% (29 cases); index 1% high and 3% (34 cases); dielectric constant κ 3% low and 37% (76 cases); Tauc gap 13% low and 23% (31 cases, and 1 with no value). Over amorphous materials of all sorts, they were 1% high and 2% for 50 bond lengths, and 1% high and 13% for 53 coordination numbers. No formation energy or thermal conductivity was compared.", "properties": {"density": {"bar": "met", "least_change_taken_as_resolved": "12%"}, "Young's modulus": {"bar": "missed, with an error in a change of 21% (23% among films), against a bar of 11% and 64% for predicting no change", "least_change_taken_as_resolved": "26%"}, "refractive index": {"bar": "missed, with an error in a change of 4.1% among films, against a bar of 3.5% and 19% for predicting no change", "least_change_taken_as_resolved": "7%"}, "dielectric constant κ": {"bar": "missed, with an error in a change of 37% (45% among films), against a bar of 15% and 90% for predicting no change", "least_change_taken_as_resolved": "57%"}, "Tauc gap": {"bar": "missed, with an error in a change of 23%, against a bar of 9% and 39% for predicting no change", "least_change_taken_as_resolved": "26%"}, "mean bond length": {"bar": "missed, with an error in a change of 2.7% among films, against a bar of 2% and 22% for predicting no change", "least_change_taken_as_resolved": "4%"}, "mean coordination number": {"bar": "missed, with an error in a change of 13% (15% among films), against a bar of 10% and 69% for predicting no change", "least_change_taken_as_resolved": "17%"}}}, "atoms_in_the_cell": {"Ge": 11, "O": 67, "Ta": 18}, "density_g_per_cm3": 6.057, "youngs_modulus_gpa": 88.633, "mean_coordination": 5.138, "mean_bond_length_angstrom": 1.887, "formation_energy_ev_per_atom": -2.586, "static_dielectric_constant": 13.732, "refractive_index": 1.938, "tauc_gap_ev": 5.006, "bulk_modulus_gpa": 70.396, "shear_modulus_gpa": 34.35, "electronic_dielectric_constant": 3.625, "hse06_gap_between_levels_at_gamma_ev": 4.952, "failures": [], "structure_from_the_learned_potential": {"cubic_cell_side_angstrom": 11.256, "positions_angstrom": {"Ge": [[2.811, 6.917, 4.561], [8.657, 1.775, 4.628], [4.822, 7.468, 6.977], [0.896, 2.477, 9.987], [7.378, 10.491, 3.304], [8.542, 8.635, 8.62], [9.298, 4.366, 5.774], [2.308, 5.418, 11.045], [10.505, 5.637, 0.917], [5.508, 9.869, 5.446], [0.889, 8.189, 10.769]], "O": [[2.415, 7.242, 10.491], [4.141, 5.604, 10.853], [8.499, 1.363, 9.575], [7.186, 9.863, 4.952], [4.183, 0.719, 9.08], [0.522, 6.278, 11.154], [8.814, 9.827, 2.619], [1.636, 3.616, 3.521], [0.396, 8.486, 9.117], [10.975, 8.632, 0.749], [4.75, 8.757, 4.311], [10.477, 3.328, 6.594], [1.23, 6.156, 4.622], [8.961, 1.124, 6.286], [10.313, 0.022, 7.999], [7.544, 10.005, 8.094], [6.206, 7.903, 10.746], [6.713, 5.092, 9.915], [9.468, 6.131, 5.57], [8.07, 3.388, 4.927], [2.431, 8.373, 3.595], [2.418, 5.077, 1.501], [1.721, 9.853, 11.036], [10.838, 8.376, 4.305], [4.801, 6.887, 8.626], [0.77, 2.063, 8.286], [10.605, 11.255, 0.543], [3.912, 9.293, 9.751], [3.828, 5.666, 3.816], [0.532, 10.402, 2.85], [6.296, 6.609, 6.548], [10.397, 4.396, 4.095], [1.763, 10.64, 8.147], [8.313, 4.632, 7.323], [3.82, 2.213, 6.881], [0.074, 10.852, 5.822], [9.168, 5.49, 11.107], [4.681, 3.57, 1.598], [9.564, 2.198, 2.012], [5.62, 4.05, 7.697], [3.364, 6.955, 6.206], [8.145, 0.008, 0.577], [6.627, 1.367, 7.659], [5.076, 9.192, 6.993], [4.963, 0.26, 5.408], [2.565, 10.879, 4.662], [1.841, 3.968, 10.126], [1.214, 8.68, 6.281], [9.12, 9.36, 10.091], [1.076, 1.675, 1.976], [7.542, 0.969, 3.597], [10.427, 1.751, 4.401], [10.572, 2.489, 10.698], [1.839, 1.064, 10.665], [3.861, 2.484, 3.93], [8.358, 7.931, 0.9], [5.847, 10.232, 2.434], [3.03, 10.719, 1.875], [7.407, 2.84, 0.4], [5.084, 2.948, 10.034], [4.178, 8.143, 1.184], [9.73, 8.627, 7.337], [11.155, 4.157, 1.472], [10.179, 6.504, 2.388], [6.602, 5.556, 1.112], [1.523, 1.778, 5.729], [7.9, 7.055, 8.981]], "Ta": [[3.314, 4.13, 2.865], [6.836, 5.447, 7.982], [11.145, 2.994, 2.953], [8.322, 0.46, 8.023], [0.143, 9.534, 7.549], [10.702, 6.533, 4.189], [7.578, 6.576, 11.159], [9.302, 9.639, 0.741], [3.353, 1.317, 5.253], [1.139, 11.237, 1.277], [11.165, 1.568, 6.652], [5.896, 3.933, 0.18], [2.811, 10.839, 9.61], [1.013, 9.742, 4.57], [5.107, 2.257, 8.246], [4.43, 7.57, 10.432], [9.006, 1.66, 0.293], [4.133, 9.366, 2.533]]}}, "structure_relaxed_by_dft": {"cubic_cell_side_angstrom": 11.202, "positions_angstrom": {"Ge": [[2.795, 6.91, 4.587], [8.606, 1.77, 4.584], [4.791, 7.424, 6.978], [0.886, 2.471, 9.938], [7.34, 10.406, 3.315], [8.513, 8.589, 8.563], [9.243, 4.356, 5.738], [2.309, 5.391, 11.007], [10.45, 5.589, 0.907], [5.475, 9.816, 5.465], [0.899, 8.136, 10.709]], "O": [[2.43, 7.179, 10.422], [4.159, 5.551, 10.841], [8.455, 1.343, 9.537], [7.161, 9.783, 4.972], [4.224, 0.683, 9.056], [0.508, 6.264, 11.091], [8.774, 9.739, 2.63], [1.648, 3.598, 3.529], [0.411, 8.436, 9.059], [10.979, 8.65, 0.772], [4.689, 8.691, 4.348], [10.429, 3.324, 6.559], [1.216, 6.133, 4.615], [8.922, 1.125, 6.249], [10.265, 0.008, 7.961], [7.488, 9.933, 8.028], [6.218, 7.906, 10.709], [6.677, 5.055, 9.865], [9.391, 6.126, 5.549], [8.014, 3.384, 4.875], [2.392, 8.336, 3.563], [2.396, 5.113, 1.533], [1.737, 9.803, 10.956], [10.764, 8.36, 4.275], [4.851, 6.803, 8.616], [0.779, 2.046, 8.239], [10.526, 0.048, 0.494], [3.889, 9.202, 9.677], [3.841, 5.698, 3.819], [0.479, 10.391, 2.823], [6.274, 6.602, 6.49], [10.353, 4.384, 4.08], [1.789, 10.599, 8.059], [8.266, 4.595, 7.286], [3.735, 2.189, 6.894], [0.068, 10.806, 5.784], [9.124, 5.403, 11.036], [4.622, 3.532, 1.588], [9.503, 2.214, 2.017], [5.573, 4.036, 7.626], [3.314, 6.889, 6.249], [8.079, 11.199, 0.603], [6.599, 1.367, 7.598], [5.019, 9.154, 7.015], [4.954, 0.268, 5.425], [2.578, 10.828, 4.595], [1.845, 3.955, 10.073], [1.233, 8.64, 6.217], [9.103, 9.335, 10.025], [1.081, 1.676, 1.93], [7.482, 0.943, 3.579], [10.381, 1.725, 4.37], [10.503, 2.522, 10.635], [1.834, 1.055, 10.6], [3.902, 2.531, 3.96], [8.389, 7.869, 0.877], [5.798, 10.163, 2.464], [3.001, 10.666, 1.849], [7.351, 2.831, 0.391], [5.011, 2.956, 9.979], [4.15, 8.097, 1.189], [9.696, 8.567, 7.275], [11.156, 4.13, 1.453], [10.127, 6.477, 2.363], [6.571, 5.538, 1.118], [1.501, 1.77, 5.656], [7.89, 7.003, 8.944]], "Ta": [[3.318, 4.146, 2.886], [6.789, 5.432, 7.936], [11.115, 2.97, 2.944], [8.269, 0.447, 7.977], [0.158, 9.494, 7.494], [10.635, 6.514, 4.171], [7.56, 6.532, 11.087], [9.265, 9.607, 0.739], [3.34, 1.326, 5.231], [1.123, 11.173, 1.233], [11.1, 1.561, 6.607], [5.829, 3.937, 0.184], [2.819, 10.779, 9.545], [1.001, 9.707, 4.516], [5.076, 2.251, 8.203], [4.439, 7.531, 10.419], [8.946, 1.663, 0.292], [4.079, 9.316, 2.554]]}}, "run_times": ["melt and quench on the learned potential PET-MAD-S 1.6 (with VASP's single points, to correct its pressure), 6 runs (96 to 103 atoms): 4,966 to 8,247 s each on 4 vCPUs (AMD EPYC, Intel Xeon).", "r²SCAN+rVV10 relaxation in VASP, 6 runs (96 to 103 atoms): 867 to 6,628 s each on 16 vCPUs (AMD EPYC).", "r²SCAN response to a field in VASP, 4 runs (96 to 103 atoms): 1,629 to 3,206 s each on 16 vCPUs (AMD EPYC, Intel Xeon).", "r²SCAN+rVV10 force constants in VASP, 4 runs (96 to 103 atoms): 1,260 to 1,585 s each on 16 vCPUs (AMD EPYC, Intel Xeon).", "r²SCAN+rVV10 elastic constants in VASP, 6 runs (96 to 103 atoms): 1,772 to 3,646 s each on 16 vCPUs (AMD EPYC, Intel Xeon).", "HSE06 levels in VASP, 4 runs (96 to 103 atoms): 251 to 356 s each on 16 vCPUs (AMD EPYC).", "r²SCAN optical spectrum in VASP, 4 runs (96 to 103 atoms): 610 to 971 s each on 16 vCPUs (AMD EPYC, Intel Xeon).", "r²SCAN response to a field in VASP (again, by damped steps, as the Born charges had missed their sum rule) (103 atoms): 4,738 s on 16 vCPUs (AMD EPYC)."]}